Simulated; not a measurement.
{"formula": "Mg2GeSe4", "space_group": "Pnma", "property": "point defect", "of": {"defect": "interstitial Ge"}, "method": {"name": "HSE06 supercell at one k-point, with the atoms held where r²SCAN left them after a search in PBEsol, and corrected for its size", "program": "VASP 6.6.1, with our DFT code for the band gap and the permittivities, and pydefect 0.10.1 for the correction", "known_error": "This sort of defect wasn't checked systematically, but donors' levels deeper than 0.1 eV were 0.3 eV from measured ones on average, and anion vacancies' 0.5 eV."}, "notes": ["Charges from +4 to −4 were calculated, in a supercell of 56 atoms whose images lie 10.1 Å apart. There, at one mean-value k-point, away from Γ, VASP relaxed 33 defect structures with PBEsol, and then, with r²SCAN, the best at each charge that the defect held. A relaxation stops, often at its first step in the second functional, once it is predicted to gain under 4 meV more in the first or 8 meV in the second, and that gain is counted. One that runs out of steps may have up to 50 meV left. The size correction (after Kumagai and Oba) uses a static permittivity of 9.8 to 11.5 by axis.", "The remaining notes are on the crystal's structure and ground state.", "The gap in r²SCAN is typically 20 to 30% too narrow, by our tests."], "caution": "Some of these results are doubtful; see the notes after them.", "values": {"host_band_gap_eV": 2.43, "stable_charges": [4, 2, 0, -1], "further_charges_may_be_stable": true, "transition_levels": [{"charges": "+4/+2", "above_valence_band_eV": 0.21, "below_conduction_band_eV": 2.21}, {"charges": "+2/0", "above_valence_band_eV": 1.56, "below_conduction_band_eV": 0.86}, {"charges": "0/-1", "above_valence_band_eV": 1.99, "below_conduction_band_eV": 0.44}]}, "structure": {"cell": {"a": 13.503, "b": 7.856, "c": 6.341}, "sites": [["Mg", "4a", 0, 0, 0], ["Mg", "4c", 0.2312, 0.25, 0.4968], ["Ge", "4c", 0.4116, 0.25, 0.9108], ["Se", "4c", 0.0709, 0.25, 0.748], ["Se", "4c", 0.4073, 0.25, 0.2787], ["Se", "8d", 0.168, 0.5157, 0.2458]], "relaxed_in": "r²SCAN", "starting_structure": "a calculated one from the Materials Project"}, "ground_state": {"method": "r²SCAN", "program": "our DFT code", "energy_above_hull_meV_per_atom": 0, "magnetic_order": "none"}, "notes_on_the_results": {"notes": ["VASP then ran HSE06 on nine of the defect's structures and on the perfect cell, with the atoms held. Those are the states that were stable in r²SCAN or might become so, and the hybrid hasn't tested any other charge. The valence-band top is the perfect cell's highest level, moved by r²SCAN's step from its k-point to the true top, and the gap of 2.4 eV is HSE06's by our DFT code.", "As the Fermi level rises through the gap, the defect's charge goes from +4 to +2, then 0, then −1. (+4/+2) lies 0.21 eV above the valence-band top and 2.21 eV below the conduction-band bottom. It takes more than one electron at once (negative U), and there the charge +3 lies 0.27 eV higher. (+2/0) lies 1.56 eV above the valence-band top and 0.86 eV below the conduction-band bottom. It takes more than one electron at once, but there the charge +1 lies 0.03 eV higher, so near that a negative U isn't shown. (0/−1) lies 1.99 eV above the valence-band top and 0.44 eV below the conduction-band bottom.", "Counting from the valence-band top, the study from r²SCAN's energies, in the same gap, has (+4/+2) at 0.22 eV; (+2/0) at 1.55 eV; (0/−1) at 1.85 eV.", "At a charge of +2, it has 5 Se at 2.56 to 2.81 Å and 1 Ge at 2.92 Å. At a charge of 0, it has 1 Ge at 2.38 Å, 2 Se at 2.43 to 2.74 Å and 1 Mg at 2.98 Å, and one Se atom has moved 0.9 Å away from it. At a charge of +4, it has 4 Se at 2.35 to 2.42 Å, and one Mg atom has moved 2.0 Å away from it. At a charge of −1, with one unpaired electron and 59% of the atoms' spin on two Ge and two Se, it has 1 Ge at 2.40 Å, 3 Se at 2.42 to 2.77 Å and 1 Mg at 2.98 Å, and one Se atom has moved 0.8 Å away from it.", "That near the valence-band top, and at so high a charge, (+4/+2) may not lie in the gap at all, given the error of the correction for the cell's size.", "Each charge's spin was chosen at a k-point that splits degenerate levels, and in PBEsol unless another came close there, so a higher one may be the true one. Only its likeliest places were calculated, so a lower one may have been missed. At a charge of +4 it has pushed one Mg so far that it may have taken that atom's site, and left that atom as the interstitial. The two may then cost less apart. Only the nearest neighbours are listed, so longer bonds may be left out.", "HSE06 often makes so wide a gap too narrow, by a few tenths of an eV or, in the widest, by over 2 eV, so levels may lie further from one edge or both than is given, and one just inside the true gap may be missed.", "The remaining notes are on the crystal's structure and ground state.", "Learned potentials relaxed some other structures of this formula and put them higher, and DFT didn't calculate them, so one may still be lower."]}, "run_times": {"this_property": ["Our DFT code, r²SCAN single point (28 atoms, 18 k-points): 24 s on 4 vCPUs (AMD EPYC).", "Our DFT code, HSE06 single point with band energies (28 atoms, 18 k-points, bands at 1 k-point): 2.7 min on 32 vCPUs (AMD EPYC).", "Our DFT code, r²SCAN single point with band energies (28 atoms, 32 k-points, bands at 4 k-points): 13 s on 16 vCPUs (AMD EPYC).", "Our DFT code, r²SCAN DFPT Γ-point phonons, permittivity and Born charges with their ground state (28 atoms, 24 k-points, further k-points of its own for the field's response): 5.5 min on 16 vCPUs (AMD EPYC).", "pydefect, finite-size charge corrections, 44 runs: 2 to 3 s each on 4 vCPUs, summing to 1.9 min.", "Its runs, timed or not, include those on the perfect crystal, and the semilocal search for the defect's structures."]}}